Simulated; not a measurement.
{"formula": "AcWO4Br", "space_group": "C2/m", "property": "spin–orbit splittings at the band edges", "method": {"name": "r²SCAN with spin–orbit coupling", "program": "dft", "known_error": "In our tests on 11 semiconductors with no atom heavier than tellurium, r²SCAN's split-off energies were typically 5% under the measured ones (in Carrier and Wei, arXiv:cond-mat/0403409), while its gaps are usually too narrow, and its spin splittings have had only one test against measurement (Sakano et al., arXiv:1205.3005)."}, "notes": ["The bands, and so the gap, were made self-consistent with spin–orbit coupling, with no atom moved.", "The crystal has an inversion, which with time reversal keeps every level twofold, so no band's spins are split.", "Coordinates of k are in the reciprocal axes of the conventional cell.", "The remaining notes are on the crystal's structure and ground state.", "In a wide-gap oxide of Ti, V, Nb, Ta, Mo or W, the gap in r²SCAN is typically 0 to 15% below the measured edge of absorption, by our tests."], "structure": {"cell": {"a": 11.072, "b": 7.759, "c": 7.32, "beta": 105.61}, "sites": [["Ac", "4i", 0.2324, 0, 0.137], ["W", "4i", 0.3661, 0, 0.7422], ["O", "4i", 0.3003, 0, 0.4941], ["O", "4i", 0.4689, 0, 0.2066], ["O", "8j", 0.187, 0.3205, 0.1458], ["Br", "4i", 0.0213, 0, 0.7529]], "relaxed_in": "r²SCAN", "starting_structure": "a calculated one from the Alexandria database"}, "values": {"r²SCAN_gap_without_the_coupling_eV": 3.32, "r²SCAN_gap_with_the_coupling_eV": 3.25, "valence_top_at": "Γ", "conduction_bottom_at": "zone-boundary point k = (0, 0, 0.5)", "valence_spin_splitting_meV": 0, "valence_spin_splitting_coefficient_α_eV_Å": 0, "conduction_spin_splitting_meV": 0, "conduction_spin_splitting_coefficient_α_eV_Å": 0}, "ground_state": {"method": "r²SCAN", "program": "dft", "energy_above_hull_meV_per_atom": 0, "magnetic_order": "none"}, "notes_on_the_results": {"notes": ["Without the coupling, neither edge is a threefold level that lies clear of the other bands, so no split-off energy is given."]}, "run_times": {"this_property": ["r²SCAN+SOC single point with band energies (14 atoms, 30 k-points, with a search for the band edges over many further k-points): 7.2 min on 16 vCPUs (Intel Xeon)."]}}